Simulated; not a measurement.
{"formula": "Al2O3", "space_group": "R-3c", "property": "the elastic constants, and the bulk, shear and Young's moduli", "method": {"name": "small strains, starting from the crystal as relaxed in SCAN", "program": "VASP 6.6.1", "run_in": "SCAN", "as_run": ["VASP strained the relaxed crystal, in SCAN."], "in_general": "The cell is strained slightly along each independent direction, its atoms are relaxed, and the elastic constants are read from the stresses, in the ground state's own method and magnetic order. The moduli are Hill's means for a dense polycrystal at 0 K. They say how a perfect crystal gives at first, and nothing of when it yields or breaks. Our DFT code, VASP or ABINIT gives the forces and stresses, and our own scripts fit the constants to them. Outside our DFT code they also relax the atoms, and they correct VASP's stress for its cutoff."}, "notes": ["VASP strained the relaxed crystal, in SCAN."], "structure": {"cell": {"a": 4.749, "c": 12.963}, "sites": [["Al", "12c", 0, 0, 0.1481], ["O", "18e", 0.3061, 0, 0.25]], "relaxed_in": "SCAN", "starting_structure": "a measured one from the Crystallography Open Database"}, "values": {"bulk_modulus_in_GPa": 262, "shear_modulus_in_GPa": 169, "Young's_modulus_in_GPa": 417}, "notes_on_the_results": {"notes": ["Elastic constants in GPa (atoms relaxed under strains of about 1%, x along a and y in the plane of a and b): C₁₁ = 512, C₁₂ = 168, C₁₃ = 122, C₃₃ = 514, C₄₄ = 154, C₁₄ = 20.3.", "A polycrystal, by Hill's mean: bulk modulus 262 GPa, shear modulus 169 GPa, Young's modulus 417 GPa, Poisson's ratio 0.23."]}, "run_times": {"this_calculation": ["The learned potential PET-OMat, finite-difference Hessian to precondition DFT's relaxation, 4 runs (10 atoms): 8 to 9 s each on 4 vCPUs (Intel Xeon), summing to 34 s.", "VASP, SCAN relaxation in a fixed cell for the elastic constants, 4 runs (10 atoms, 6×6×6 k-mesh, 3 steps): 92 s to 2.2 min each on 16 vCPUs, summing to 7.1 min.", "Together these used 1.9 vCPU-hours."]}}